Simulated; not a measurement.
{"formula": "LaFe2SiP", "space_group": "I4mm", "property": "plasma frequency and Fermi velocity", "method": {"name": "r²SCAN", "program": "The DFT code and BoltzTraP2 26.3.1", "known_error": "In our tests on 28 metals, its plasma frequencies missed the measured ones by 13% in the median and were mostly too high, most of all in the magnets Fe and FeSn, at 1.7 and 2.6 times the measured."}, "notes": ["BoltzTraP2 interpolated the bands from 1467 irreducible k-points. The sums over the Fermi surface are at 300 K, without spin–orbit coupling, averaged over magnetic domains. The plasma frequency is Drude's, unscreened. All electrons are taken to have one mean free path λ, which isn't calculated. Correlations that make electrons heavier are left out.", "These are the figures of the magnetic order that is given, and can change much with that order.", "The remaining notes are on the crystal's structure and ground state.", "r²SCAN puts the magnetic metals Cr, Fe and Co too low in energy beside many of their compounds, so one that has been made can seem unstable, most of all where that element is among its competing phases.", "r²SCAN can give a metal moments that are too large, or that the real one lacks, and can choose the wrong order."], "caution": "The crystal's structure or ground state is in some doubt; see the notes after the results.", "structure": {"cell": {"a": 4.011, "c": 10.325}, "sites": [["La", "2a", 0, 0, 0], ["Fe", "4b", 0, 0.5, 0.2433], ["Si", "2a", 0, 0, 0.3596], ["P", "2a", 0, 0, 0.6324]], "relaxed_in": "r²SCAN", "starting_structure": "a calculated one from the Open Quantum Materials Database"}, "values": {"plasma_frequency_eV": 2.19, "rms_fermi_velocity_1e5_m_per_s": 2.82, "resistivity_times_mean_free_path_1e-16_ohm_m2": 32.2, "lowest_plasma_frequency_eV": 1.8, "highest_plasma_frequency_eV": 2.81, "resistivity_times_mean_free_path_along_best_axis_1e-16_ohm_m2": 21.7, "resistivity_times_mean_free_path_along_worst_axis_1e-16_ohm_m2": 42.6}, "ground_state": {"method": "r²SCAN", "program": "dft", "energy_above_hull_meV_per_atom": 182, "magnetic_order": "antiferromagnetic"}, "notes_on_the_results": {"notes": ["The plasma frequency is 1.80 eV in the ab plane and 2.81 along c, with a root mean square of 2.19. On their own k-mesh, these sums have 0.39 states per eV and atom at the Fermi level.", "The resistivity times λ is 42.6 × 10⁻¹⁶ Ω m² in the ab plane and 21.7 along c, with a harmonic mean of 32.2.", "The remaining notes are on the crystal's structure and ground state.", "In its magnetic order, a distortion strains the crystal by up to 1.2%, which is averaged out in the structure that is given."]}, "run_times": {"this_property": ["r²SCAN single point with band energies, 8 runs (10 atoms, 560 k-points, spin-polarised): from 18 s (bands at 84 k-points) to 60 s (bands at 734 k-points) on 16 vCPUs (AMD EPYC), summing to 5.8 min.", "BoltzTraP2, band interpolation and Boltzmann transport, 4 runs (10 atoms, 10 bands): from 3 s (84 irreducible k-points) to 15 s (1,467 irreducible k-points) on 4 vCPUs (AMD EPYC), summing to 27 s.", "Together these used 95 vCPU-minutes."]}}